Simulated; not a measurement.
{"formula": "SrFe3Cr9O19", "space_group": "P6_3/mmc", "property": "magnetic ground state among collinear orders", "method": {"name": "r²SCAN+U (U = 2.5 eV on Fe and 1 eV on Cr)", "program": "dft", "known_error": "On oxides and halides with a U in our tests, it told rightly whether a magnet has a net moment or is an antiferromagnet in 158 of 184, missed measured ordered moments by 0.3 μB on average, and gave an order to 10 of 11 that really have none. Its competing phases and elements may have used any of our builds. Put on one zero, their energies agreed within 0.13 meV per atom in nine of ten, but about one magnetic run in fifty ended in another state."}, "notes": ["The moments are spins alone, and a site's is that within a sphere whose radius is about 0.4 of its atom's shortest bond.", "A label such as Fe1 counts that element's sites, in the structure's order.", "In our tests on oxides, the gap in r²SCAN with a U missed measured ones by 0.5 eV on average, and was about as often too wide as too narrow."], "caution": "Some of these results are doubtful; see the notes after them.", "values": {"magnetic_order": "ferrimagnetic", "kind_of_order_is_decided_in_this_method": true, "net_moment_μB_per_formula_unit": 12.0, "magnetisation_T": 0.42, "site_moments_μB": {"Fe1": -3.76, "Fe2": -3.75, "Cr1": 2.37, "Cr2": 2.41, "Cr3": 2.36, "O1": -0.06, "O2": -0.11, "O3": -0.16, "O4": -0.11}, "list_of_orders": [{"order": "the ground state's order (spins opposed in none of the Cr2–Cr2 pairs at 2.67 Å, none of the Cr3–Cr3 pairs at 2.91 Å, all of the Cr1–Fe2 pairs at 3.45 Å, none of the Cr2–Cr3 pairs at 3.48 Å, all of the Cr2–Fe1 pairs at 3.64 Å and none of the Cr3–Cr3 pairs at 6.41 Å)", "energy_meV_per_magnetic_atom": -100}, {"order": "spins opposed in none of the Cr2–Cr2 pairs at 2.67 Å, none of the Cr3–Cr3 pairs at 2.91 Å, all of the Cr1–Fe2 pairs at 3.45 Å, half of the Cr2–Cr3 pairs at 3.48 Å, all of the Cr2–Fe1 pairs at 3.64 Å and all of the Cr3–Cr3 pairs at 6.41 Å", "energy_meV_per_magnetic_atom": -92}, {"order": "spins opposed in none of the Cr2–Cr2 pairs at 2.67 Å, none of the Cr3–Cr3 pairs at 2.91 Å, all of the Cr1–Fe2 pairs at 3.45 Å, half of the Cr2–Cr3 pairs at 3.48 Å, all of the Cr2–Fe1 pairs at 3.64 Å and none of the Cr3–Cr3 pairs at 6.41 Å", "energy_meV_per_magnetic_atom": -92}, {"order": "spins opposed in all of the Cr2–Cr2 pairs at 2.67 Å, none of the Cr3–Cr3 pairs at 2.91 Å, all of the Cr1–Fe2 pairs at 3.45 Å, none of the Cr2–Cr3 pairs at 3.48 Å, half of the Cr2–Fe1 pairs at 3.64 Å and all of the Cr3–Cr3 pairs at 6.41 Å", "energy_meV_per_magnetic_atom": -90}, {"order": "parallel spins", "energy_meV_per_magnetic_atom": 0}]}, "structure": {"cell": {"a": 5.841, "c": 22.646}, "sites": [["Sr", "2c", "1/3", "2/3", 0.25], ["Fe", "2b", 0, 0, 0.25], ["Fe", "4f", "1/3", "2/3", 0.5276], ["Cr", "2a", 0, 0, 0], ["Cr", "4f", "1/3", "2/3", 0.6918], ["Cr", "12k", 0.1678, 0.3356, 0.1084], ["O", "4e", 0, 0, 0.1523], ["O", "4f", "1/3", "2/3", 0.0571], ["O", "6h", 0.8148, 0.6296, 0.25], ["O", "12k", 0.1538, 0.3076, 0.5534], ["O", "12k", 0.4928, 0.9856, 0.1516]], "relaxed_in": "r²SCAN+U (U = 2.5 eV on Fe and 1 eV on Cr)", "starting_structure": "a guess, made by putting other elements into another crystal's structure, and relaxing or resizing it with learned potentials"}, "ground_state": {"method": "r²SCAN+U", "program": "dft", "energy_above_hull_meV_per_atom": 0}, "notes_on_the_results": {"notes": ["By their coarse meshes of k-points, the list's energies can be several meV off.", "Spins are parallel out to 2.98 Å, and opposed in all of the Cr1–Fe2 pairs at 3.43 Å and in all of the Cr3–Fe2 pairs at 3.45 Å.", "This is the lowest state found from 88 collinear starts. The list's distances and energies, per Fe or Cr atom, are from rougher runs with fewer k-points, on the structure relaxed from parallel spins. With the two compared states relaxed and with the full k-points, this state lies 105 meV per Fe or Cr atom below parallel spins. The list leaves out further states, from −90 up."]}}